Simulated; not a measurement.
{"material": "amorphous Zr₀.₇Mg₀.₃O₁.₇ on monolayer WS₂", "family": "amorphous insulators on monolayer channels", "design": {"channel": "WS2", "host": "Zr", "guest": "Mg", "share": 0.3, "nitrogen": 0}, "what": "one periodic stack of amorphous Zr₀.₇Mg₀.₃O₁.₇ and monolayer WS₂, with two interfaces", "formula": "Mg13W12Zr30H8O77S24", "method": "A stack is periodic, with one perfect trigonal prismatic sheet of 12 formula units between the two faces of a film of the insulator. The film was melted and quenched alone by the learned potential PET-MAD, with every mass set to 25 u, and four hydrogens on each face, which extra anions balance (two H₂O in an oxide). Restraints kept it within 21 Å, the anions apart, and each hydrogen on an anion near its face. That potential, with D3's dispersion, laid the sheet on the film and set the stack's height. Then r²SCAN+rVV10 relaxed its atoms for up to about eight steps at Γ, and r²SCAN at one other k-point lined up the sheet and the film's middle by the potentials at their atoms. The insulator's edges are medians over 6 cells of the glass alone, which PET-MAD quenched and r²SCAN relaxed. They are from PBE0 with 1/ε∞ of exact exchange, in one snapshot of PET-MAD's zero-point and 300 K vibrations. The sheet is cut from the 2H crystal, as r²SCAN+rVV10 relaxes that. Its edges are the free sheet's in HSE06, each moved as spin–orbit coupling moves r²SCAN's. The code is our DFT code, but for the crystal, the spin–orbit shifts and the glass's ε∞, which are VASP's.", "check_against_measurements": {"summary": "This method failed its check, against 20 barriers for holes by photoemission on MoS₂ and WS₂ of one or more layers. A change of insulator was 1.31 eV off (root mean square), where 0.5 was allowed and predicting no change gives 1.28. The values were 1.0 eV off, and the worst, one each of TiO₂ and ZnO, 2.5 eV. Three changes of channel on silica were 0.95 eV off, against 0.57. Six conduction edges by internal photoemission were from 0.4 eV too low to 1.4 eV too high. These figures are from before hydrogen was tethered to the anions in the melt. The channel's gap, which the barrier for electrons subtracts, is unchecked, as are the density, the permittivity and the bonds.", "properties": {}}, "caveats": ["The barriers rest on the dipoles of the film's faces, which the potential and the assumed amount of hydrogen set, and the standard errors leave that out. The potential feels no long-range field, and nothing keeps a film unpolarised. So a stack's barriers are for the film's middle, between faces whose own can differ by 2 eV. An insulator that is grown on a sheet may meet it quite differently, and its screening of the sheet's gap isn't included.", "A stack has a gap if r²SCAN gives it over 0.3 eV at its one k-point. The others are averaged in, and the mean is unsound if they are the majority.", "By our own rule, a cell is partly crystallised if its cations' strongest Bragg peak is over half a perfect crystal's. Glassy ones have 0.15 to 0.4 of it, and some lie between.", "The hybrid's gaps of these glasses can miss those of real films by about 2 eV either way. Silica's is 9.9 eV against a measured 8.9 (Afanas'ev and Stesmans, 2000).", "The quick quench leaves defects in some films, such as molecules of water, or silicon with under four anions."], "against_photoemission": "This very pair wasn't compared. In the check's ZrO₂ on monolayer WS₂, the barrier for holes is 0.57 eV below one group's measured value. This design may miss by another amount.", "this_stack": {"electron_barrier_ev": 2.241, "hole_barrier_ev": 1.386, "r2scan_gap_at_one_k_point_ev": 2.445}, "mean_of_all_stacks": {"electron_barrier_ev": 2.061, "hole_barrier_ev": 1.567, "percent_with_a_gap": 100.0}, "partly_crystallised": false, "strongest_bragg_peak_of_the_cations": 0.312, "closest_pair_across_without_hydrogen": {"atoms": "S–O", "angstrom": 2.97}, "hydrogens_on_no_anion": 0, "oxygens_with_two_or_more_hydrogens": 0, "quench_ps": 15.3, "structure_from_learned_potential": {"lattice_angstrom": [[10.97, 0.0, 0.0], [-5.485, 9.5, 0.0], [0.0, 0.0, 25.542]], "sites_fractional": [["W", 0.1614, 0.6607, 0.0784], ["S", 0.8302, 0.33, 0.0159], ["S", 0.8277, 0.329, 0.1386], ["W", 0.3282, 0.9955, 0.0774], ["S", 0.9964, 0.6617, 0.0166], ["S", 0.9943, 0.6618, 0.1391], ["W", 0.161, 0.1607, 0.0775], ["S", 0.8286, 0.828, 0.0161], ["S", 0.8279, 0.8288, 0.1379], ["W", 0.3282, 0.4945, 0.0786], ["S", 0.9955, 0.1623, 0.0163], ["S", 0.9942, 0.161, 0.1387], ["W", 0.496, 0.8288, 0.0776], ["S", 0.1629, 0.4955, 0.0172], ["S", 0.1617, 0.4949, 0.1396], ["W", 0.4938, 0.327, 0.0765], ["S", 0.1615, 0.9943, 0.0163], ["S", 0.1605, 0.9938, 0.1384], ["W", 0.6618, 0.6612, 0.077], ["S", 0.3273, 0.3287, 0.0164], ["S", 0.3283, 0.3264, 0.1387], ["W", 0.8289, 0.9957, 0.0769], ["S", 0.4943, 0.6608, 0.0168], ["S", 0.4975, 0.6634, 0.1389], ["W", 0.6621, 0.1639, 0.0764], ["S", 0.3281, 0.8272, 0.0176], ["S", 0.3294, 0.8296, 0.1389], ["W", 0.8288, 0.4948, 0.0773], ["S", 0.4936, 0.1607, 0.0154], ["S", 0.4953, 0.1626, 0.1379], ["W", 0.9951, 0.8278, 0.0774], ["S", 0.6621, 0.4949, 0.0158], ["S", 0.6596, 0.4926, 0.1371], ["W", 0.9952, 0.3287, 0.0779], ["S", 0.6614, 0.9945, 0.0158], ["S", 0.6625, 0.9989, 0.1365], ["O", 0.6671, 0.9941, 0.7582], ["O", 0.4798, 0.3697, 0.5583], ["O", 0.7701, 0.4661, 0.6671], ["Mg", 0.9229, 0.1138, 0.3965], ["O", 0.1241, 0.7833, 0.4555], ["O", 0.0711, 0.8585, 0.8151], ["O", 0.7716, 0.4372, 0.5714], ["O", 0.295, 0.3013, 0.6922], ["Zr", 0.7904, 0.4941, 0.408], ["Zr", 0.7275, 0.8098, 0.5085], ["O", 0.9876, 0.1607, 0.7635], ["O", 0.0991, 0.388, 0.4815], ["Zr", 0.995, 0.8066, 0.7425], ["O", 0.3218, 0.2736, 0.3177], ["Zr", 0.3942, 0.154, 0.7273], ["O", 0.3583, 0.2769, 0.4377], ["O", 0.0221, 0.0046, 0.371], ["Zr", 0.4806, 0.8569, 0.7289], ["O", 0.3274, 0.5148, 0.3837], ["O", 0.0885, 0.7578, 0.6819], ["Mg", 0.8376, 0.0153, 0.2891], ["O", 0.8521, 0.7221, 0.6124], ["Zr", 0.2672, 0.9063, 0.8259], ["O", 0.0287, 0.4973, 0.6601], ["O", 0.4173, 0.9904, 0.6967], ["O", 0.0577, 0.1395, 0.4546], ["Zr", 0.2974, 0.8941, 0.5165], ["O", 0.386, 0.5104, 0.48], ["Mg", 0.3613, 0.6054, 0.5387], ["O", 0.7799, 0.6727, 0.7409], ["O", 0.474, 0.4878, 0.2438], ["O", 0.7906, 0.1445, 0.4562], ["O", 0.1288, 0.806, 0.5801], ["O", 0.0905, 0.5789, 0.3925], ["O", 0.1436, 0.8469, 0.3081], ["O", 0.6196, 0.3164, 0.4565], ["Zr", 0.9631, 0.1479, 0.5212], ["O", 0.6055, 0.8528, 0.6626], ["Mg", 0.4477, 0.2945, 0.2519], ["O", 0.9535, 0.9474, 0.5265], ["O", 0.7028, 0.1377, 0.6532], ["Mg", 0.6629, 0.5497, 0.5914], ["O", 0.3123, 0.0935, 0.2518], ["Mg", 0.4511, 0.66, 0.6372], ["O", 0.7882, 0.3057, 0.7531], ["O", 0.6279, 0.309, 0.2609], ["Mg", 0.4349, 0.1452, 0.4252], ["O", 0.5555, 0.1115, 0.3685], ["O", 0.8164, 0.8116, 0.3007], ["O", 0.0727, 0.5497, 0.5605], ["O", 0.1691, 0.0846, 0.6268], ["O", 0.8568, 0.2085, 0.2936], ["O", 0.6107, 0.1513, 0.5598], ["O", 0.4977, 0.6664, 0.7492], ["Zr", 0.9654, 0.6155, 0.6125], ["O", 0.9001, 0.2757, 0.5571], ["Zr", 0.5936, 0.9872, 0.4108], ["Zr", 0.0855, 0.1192, 0.6935], ["O", 0.188, 0.47, 0.2819], ["Zr", 0.6534, 0.279, 0.6235], ["O", 0.5572, 0.6556, 0.3239], ["Zr", 0.1827, 0.0598, 0.3208], ["O", 0.5589, 0.567, 0.6523], ["Mg", 0.4637, 0.4794, 0.7192], ["O", 0.4642, 0.2314, 0.6472], ["Zr", 0.8136, 0.1622, 0.722], ["Zr", 0.089, 0.5631, 0.4767], ["O", 0.7833, 0.6268, 0.2327], ["O", 0.5449, 0.7537, 0.5644], ["O", 0.471, 0.0062, 0.4688], ["Zr", 0.0717, 0.387, 0.6058], ["Mg", 0.6866, 0.2207, 0.3129], ["Zr", 0.1419, 0.6059, 0.7271], ["O", 0.4021, 0.8983, 0.5839], ["O", 0.9232, 0.9207, 0.6949], ["O", 0.0346, 0.0605, 0.2673], ["Mg", 0.4093, 0.672, 0.4306], ["O", 0.0682, 0.2972, 0.3735], ["Zr", 0.6058, 0.9614, 0.5964], ["Zr", 0.5215, 0.4353, 0.4802], ["O", 0.6762, 0.8902, 0.2412], ["Zr", 0.0034, 0.3971, 0.3212], ["O", 0.9714, 0.6016, 0.7628], ["Zr", 0.7578, 0.4727, 0.7431], ["O", 0.2999, 0.7042, 0.4905], ["O", 0.295, 0.7763, 0.7765], ["O", 0.2926, 0.4859, 0.6034], ["O", 0.8797, 0.4812, 0.4751], ["O", 0.2347, 0.0308, 0.5029], ["O", 0.6086, 0.8027, 0.4445], ["Zr", 0.747, 0.2728, 0.5051], ["Zr", 0.3215, 0.293, 0.6102], ["Zr", 0.0734, 0.9573, 0.4493], ["O", 0.6371, 0.5507, 0.4122], ["O", 0.9719, 0.5434, 0.2807], ["Zr", 0.6458, 0.6862, 0.251], ["O", 0.3953, 0.8147, 0.3844], ["Mg", 0.2725, 0.8584, 0.6433], ["O", 0.3029, 0.8801, 0.8975], ["O", 0.1627, 0.4538, 0.7561], ["Zr", 0.2196, 0.3479, 0.4309], ["O", 0.8109, 0.371, 0.3608], ["O", 0.249, 0.0006, 0.3923], ["Mg", 0.7357, 0.7521, 0.675], ["Zr", 0.206, 0.7908, 0.378], ["Mg", 0.0286, 0.9105, 0.5904], ["O", 0.32, 0.7085, 0.677], ["O", 0.6768, 0.6139, 0.5191], ["O", 0.7616, 0.996, 0.5472], ["O", 0.1288, 0.245, 0.5683], ["O", 0.879, 0.6707, 0.3626], ["O", 0.1835, 0.0328, 0.736], ["O", 0.9878, 0.2268, 0.6653], ["Zr", 0.9381, 0.6969, 0.286], ["Zr", 0.3521, 0.4718, 0.3099], ["O", 0.8557, 0.8218, 0.4435], ["O", 0.7457, 0.9661, 0.3645], ["Zr", 0.7364, 0.7618, 0.3757], ["O", 0.4119, 0.0877, 0.7985], ["O", 0.5418, 0.3657, 0.7495], ["H", 0.3062, 0.0175, 0.2314], ["H", 0.7058, 0.3958, 0.248], ["H", 0.0738, 0.1062, 0.2344], ["H", 0.6433, 0.9277, 0.214], ["H", 0.5769, 0.6967, 0.7725], ["H", 0.3204, 0.8647, 0.933], ["H", 0.9652, 0.103, 0.7942], ["H", 0.1133, 0.3566, 0.7674]]}, "structure_after_r2scan": {"lattice_angstrom": [[10.97, 0.0, 0.0], [-5.485, 9.5, 0.0], [0.0, 0.0, 25.542]], "sites_fractional": [["W", 0.1263, 0.6416, 0.0782], ["S", 0.7953, 0.3108, 0.0155], ["S", 0.793, 0.309, 0.1387], ["W", 0.2932, 0.9761, 0.0774], ["S", 0.9611, 0.6427, 0.0161], ["S", 0.9602, 0.642, 0.1393], ["W", 0.1261, 0.1419, 0.0778], ["S", 0.7934, 0.8085, 0.016], ["S", 0.7934, 0.8097, 0.1385], ["W", 0.2934, 0.4759, 0.0785], ["S", 0.9605, 0.1429, 0.016], ["S", 0.959, 0.142, 0.1391], ["W", 0.4603, 0.8094, 0.0773], ["S", 0.1277, 0.4761, 0.0167], ["S", 0.126, 0.4751, 0.1399], ["W", 0.4594, 0.3088, 0.0769], ["S", 0.1263, 0.9756, 0.0161], ["S", 0.1263, 0.975, 0.1391], ["W", 0.6265, 0.6418, 0.0775], ["S", 0.2921, 0.3096, 0.0164], ["S", 0.2931, 0.308, 0.1394], ["W", 0.7933, 0.9761, 0.077], ["S", 0.4594, 0.6416, 0.0164], ["S", 0.4615, 0.6445, 0.1395], ["W", 0.627, 0.1444, 0.0761], ["S", 0.2923, 0.8078, 0.0171], ["S", 0.2939, 0.8097, 0.1393], ["W", 0.7938, 0.476, 0.0773], ["S", 0.4585, 0.1421, 0.0151], ["S", 0.4614, 0.1431, 0.1381], ["W", 0.9601, 0.8084, 0.0776], ["S", 0.6268, 0.4758, 0.0157], ["S", 0.6262, 0.4737, 0.1381], ["W", 0.9604, 0.3094, 0.0777], ["S", 0.6265, 0.9757, 0.0152], ["S", 0.6266, 0.9794, 0.1369], ["O", 0.6791, 0.9997, 0.7577], ["O", 0.4892, 0.3738, 0.5578], ["O", 0.7802, 0.4747, 0.6663], ["Mg", 0.9336, 0.1201, 0.396], ["O", 0.135, 0.7881, 0.4547], ["O", 0.0823, 0.8631, 0.8152], ["O", 0.7818, 0.4394, 0.5707], ["O", 0.3066, 0.3079, 0.6928], ["Zr", 0.7993, 0.4995, 0.4079], ["Zr", 0.7395, 0.814, 0.5089], ["O", 0.9991, 0.1644, 0.7638], ["O", 0.1107, 0.3954, 0.4811], ["Zr", 0.0065, 0.8138, 0.7421], ["O", 0.3281, 0.2778, 0.3194], ["Zr", 0.4057, 0.1612, 0.7273], ["O", 0.3686, 0.2826, 0.4374], ["O", 0.025, 0.0009, 0.372], ["Zr", 0.4922, 0.8634, 0.7286], ["O", 0.3346, 0.5222, 0.3836], ["O", 0.099, 0.7637, 0.6812], ["Mg", 0.8431, 0.0205, 0.2887], ["O", 0.8622, 0.7271, 0.6108], ["Zr", 0.279, 0.9145, 0.8258], ["O", 0.0377, 0.5023, 0.6596], ["O", 0.4291, 0.9982, 0.697], ["O", 0.0698, 0.1454, 0.4537], ["Zr", 0.3097, 0.8989, 0.5167], ["O", 0.3962, 0.5153, 0.4797], ["Mg", 0.3725, 0.6108, 0.5385], ["O", 0.791, 0.681, 0.7406], ["O", 0.4803, 0.4909, 0.2443], ["O", 0.8018, 0.1496, 0.4565], ["O", 0.1405, 0.8124, 0.5792], ["O", 0.0991, 0.5842, 0.3915], ["O", 0.1503, 0.8523, 0.3076], ["O", 0.6295, 0.3212, 0.4565], ["Zr", 0.9745, 0.1534, 0.5207], ["O", 0.615, 0.8576, 0.6627], ["Mg", 0.4548, 0.2988, 0.2555], ["O", 0.968, 0.9533, 0.5255], ["O", 0.7151, 0.142, 0.6536], ["Mg", 0.673, 0.5531, 0.5915], ["O", 0.316, 0.0991, 0.2517], ["Mg", 0.4614, 0.6655, 0.6373], ["O", 0.7987, 0.3122, 0.7521], ["O", 0.6333, 0.3088, 0.2591], ["Mg", 0.4435, 0.1491, 0.4259], ["O", 0.5664, 0.1164, 0.3683], ["O", 0.8255, 0.8174, 0.2994], ["O", 0.0823, 0.5547, 0.56], ["O", 0.183, 0.0914, 0.6271], ["O", 0.8659, 0.2149, 0.2933], ["O", 0.6236, 0.1561, 0.5607], ["O", 0.5052, 0.6715, 0.7498], ["Zr", 0.9769, 0.6218, 0.6118], ["O", 0.9113, 0.2802, 0.557], ["Zr", 0.6048, 0.9933, 0.4111], ["Zr", 0.098, 0.1262, 0.6937], ["O", 0.1968, 0.4759, 0.2812], ["Zr", 0.6664, 0.2843, 0.6243], ["O", 0.5664, 0.6596, 0.3248], ["Zr", 0.1877, 0.0626, 0.322], ["O", 0.5692, 0.5723, 0.6523], ["Mg", 0.4767, 0.4864, 0.7193], ["O", 0.4778, 0.2404, 0.6474], ["Zr", 0.8265, 0.1689, 0.7221], ["Zr", 0.0986, 0.569, 0.4763], ["O", 0.7858, 0.625, 0.2332], ["O", 0.5562, 0.7593, 0.5641], ["O", 0.4854, 0.0133, 0.4698], ["Zr", 0.0821, 0.3923, 0.6054], ["Mg", 0.6959, 0.2263, 0.3125], ["Zr", 0.1523, 0.6127, 0.7263], ["O", 0.4143, 0.9044, 0.584], ["O", 0.9365, 0.927, 0.6925], ["O", 0.0417, 0.0713, 0.269], ["Mg", 0.4215, 0.6784, 0.4308], ["O", 0.0792, 0.3027, 0.3724], ["Zr", 0.6183, 0.9671, 0.5963], ["Zr", 0.5316, 0.4405, 0.48], ["O", 0.6804, 0.8934, 0.241], ["Zr", 0.0124, 0.4038, 0.3212], ["O", 0.9829, 0.6103, 0.7619], ["Zr", 0.7696, 0.4801, 0.7425], ["O", 0.3104, 0.7096, 0.4906], ["O", 0.3045, 0.7842, 0.7761], ["O", 0.3033, 0.4911, 0.6032], ["O", 0.8899, 0.4847, 0.4744], ["O", 0.2484, 0.036, 0.5017], ["O", 0.6213, 0.8092, 0.4445], ["Zr", 0.757, 0.2787, 0.5056], ["Zr", 0.3337, 0.3003, 0.6104], ["Zr", 0.0819, 0.9599, 0.4502], ["O", 0.6469, 0.5564, 0.4121], ["O", 0.9838, 0.5502, 0.2795], ["Zr", 0.6527, 0.6901, 0.2522], ["O", 0.4055, 0.8207, 0.3848], ["Mg", 0.2843, 0.867, 0.6431], ["O", 0.3272, 0.8961, 0.8979], ["O", 0.1655, 0.4582, 0.7567], ["Zr", 0.2304, 0.3535, 0.4307], ["O", 0.8194, 0.3789, 0.3594], ["O", 0.2594, 0.0062, 0.3914], ["Mg", 0.748, 0.7585, 0.674], ["Zr", 0.2163, 0.7961, 0.3773], ["Mg", 0.0405, 0.9179, 0.5906], ["O", 0.3304, 0.7151, 0.6769], ["O", 0.6863, 0.6178, 0.5193], ["O", 0.7764, 0.0, 0.5488], ["O", 0.1381, 0.2493, 0.5684], ["O", 0.8866, 0.6744, 0.3615], ["O", 0.1944, 0.0382, 0.7363], ["O", 0.001, 0.2339, 0.6656], ["Zr", 0.9456, 0.7005, 0.2854], ["Zr", 0.3587, 0.4764, 0.3106], ["O", 0.8651, 0.8199, 0.4443], ["O", 0.7562, 0.972, 0.3642], ["Zr", 0.7495, 0.7694, 0.3759], ["O", 0.4223, 0.0966, 0.7989], ["O", 0.5543, 0.3725, 0.7492], ["H", 0.3167, 0.0227, 0.2337], ["H", 0.71, 0.3979, 0.2469], ["H", 0.0868, 0.1304, 0.2391], ["H", 0.6296, 0.9256, 0.2198], ["H", 0.5877, 0.7034, 0.7717], ["H", 0.293, 0.838, 0.9283], ["H", 0.9789, 0.1094, 0.7953], ["H", 0.1244, 0.3617, 0.7681]]}, "definitions": "The barrier for holes is the channel's valence edge less the insulator's, and that for electrons is the insulator's conduction edge less the channel's. By our own rule, the glass's valence edge passes over one filled level for every 20 anions, which in oxides usually puts it 0.2 to 0.7 eV under the highest, and with nitrogen can put it further. Its conduction edge passes over up to as many empty levels that are spread over fewer than ten atoms.", "run_times": ["r²SCAN and HSE06 on the channel in our DFT code, 2 runs (3 to 12 atoms): 22 to 28 s each on 16 vCPUs (AMD EPYC, Intel Xeon).", "melt, quench and vibrations of the glass with PET-MAD, 6 runs (108 atoms): 1,157 to 1,258 s each on 4 vCPUs (Intel Xeon).", "r²SCAN relaxation of the glass in our DFT code, 6 runs (108 atoms): 94 to 515 s each on 16 vCPUs (AMD EPYC, Intel Xeon).", "levels of the glass in our DFT code, once with HSE06 and twice with dielectric-dependent PBE0, 6 runs (108 atoms): 250 to 481 s each on 16 vCPUs (AMD EPYC).", "melt and quench of the film with PET-MAD, 16 runs (128 atoms): 1,158 to 2,817 s each on 4 vCPUs (AMD EPYC, Intel Xeon).", "relaxation of the sheet on the film with PET-MAD and D3, 16 runs (164 atoms): 491 to 962 s each on 4 vCPUs (AMD EPYC).", "r²SCAN+rVV10 relaxation of the stack in our DFT code, 16 runs (164 atoms): 63 to 122 s each on 16 vCPUs (AMD EPYC)."]}